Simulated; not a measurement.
{"formula": "Hf2CrAl3", "space_group": "R-3m", "property": "orbital make-up of the electronic states", "method": {"name": "r²SCAN, with Löwdin's projections of the states", "program": "our DFT code", "known_error": "In our tests on 61 crystals, our DFT code and VASP agreed within 0.05 eV on a centre and 1 point on a share nine times in ten, but another choice of orbitals often changes a share by 10 to 60% of itself, and typically moves a centre by 0.1 eV, or by 0.3 for an early metal's d and 0.7 for a metal's p."}, "notes": ["Our DFT code projects the states on free atoms' orbitals, made orthogonal by Löwdin's method, and our own script averages over energy, so counts and shares are approximate.", "A shell's centre is the mean energy of the middle 80% of its filled states, over all its element's atoms, and its marks are the means around their 10% and 90% points. Its count includes its share of the bonds, so a formally empty shell has one too.", "Energies are from the Fermi level, and states are counted down to −17 eV. A shell may have gaps between its marks, so its centre is a mean and needn't be a level. Weight in a distant band can pull a mark far out, and the centre too.", "Densities of states are of both spins, and are converged to about 5%, except beside narrow peaks and in dips. Those at the Fermi level are averaged over about 0.1 eV, so beside a steep edge they take in its tail.", "The rest of the states lies in shells that aren't named, such as most elements' outer s, or in no orbital, as between the atoms. Most metals' empty p shells aren't projected on, so their neighbours' counts and shares take in part of that weight.", "These states are calculated without spin–orbit coupling, which would split Hf 5d.", "The remaining notes are on the crystal's structure and ground state.", "r²SCAN can give a metal moments that are too large, or that the real one lacks, and can choose the wrong order."], "values": {"filled_shells": {"Hf 5d": {"electrons_per_atom": 3.1, "centre_eV": -2.12, "lower_mark_eV": -5.2, "upper_mark_eV": -0.5}, "Cr 3d": {"electrons_per_atom": 5.1, "centre_eV": -2.42, "lower_mark_eV": -4.1, "upper_mark_eV": -1.1}, "Al 3p": {"electrons_per_atom": 2.4, "centre_eV": -3.67, "lower_mark_eV": -7.4, "upper_mark_eV": -1.3}}, "states_at_the_fermi_level_per_eV_per_atom": 0.58, "mean_states_per_eV_per_atom_in_ranges_from_the_fermi_level": {"−1.5 to 0 eV": 0.49, "−0.3 to 0 eV": 0.41, "0 to 0.3 eV": 0.93, "0 to 1.5 eV": 0.7}, "shares_at_the_fermi_level_percent": {"Hf 5d": 47, "Cr 3d": 27, "Al 3p": 18, "the rest": 8}, "states_at_the_fermi_level_per_eV_per_atom_of_its_element": {"Hf 5d": 0.82, "Cr 3d": 0.95, "Al 3p": 0.2}}, "structure": {"cell": {"a": 5.286, "c": 12.723}, "sites": [["Hf", "6c", 0, 0, 0.3717], ["Cr", "3a", 0, 0, 0], ["Al", "9d", 0.5, 0, 0.5]], "relaxed_in": "r²SCAN", "starting_structure": "a calculated one from the Alexandria database"}, "ground_state": {"method": "r²SCAN", "program": "our DFT code", "energy_above_hull_meV_per_atom": 0, "magnetic_order": "antiferromagnetic"}, "notes_on_the_results": {"notes": ["Within 1.5 eV of the Fermi level the density of states, per eV and atom and averaged over about 0.1 eV, is highest (1.21) at +0.30 eV. It stays above half of that from +0.03 to +0.62 eV. Within 1.5 eV of the Fermi level it is lowest (0.13) at −0.40 eV."]}, "run_times": {"this_property": ["Our DFT code, r²SCAN single point with density of states (12 atoms, 8×8×8 k-mesh, 15×15×15 k-mesh for the density of states, spin-polarised): 35 s on 16 vCPUs (AMD EPYC)."]}}